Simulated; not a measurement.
{"reaction": "AlMeCl2(C2H4) → AlMeCl2 + C2H4", "what": "Loss of C2H4 from dichloro(ethylene)(methyl)aluminium as a neutral molecule, in the gas", "ligands": {"Me": "methyl", "C2H4": "ethylene"}, "about": "Each species is calculated as one uncharged molecule in vacuum, in its lowest form found, whatever its form in a real solid, liquid or vapour. Molecules are chosen to fill series, and some have never been made.", "series": ["Loss of L from AlMeCl2L as a neutral molecule, in the gas"], "method": {"program": "The DFT code, in Gaussian basis sets, with all electrons and scalar relativity (X2C).", "structures": "Shapes, conformers and spins were searched with the learned potential OrbMol-v2. The lowest few of each spin were then relaxed in PBE0-D3(BJ), which also gave the harmonic vibrations. That used x2c-TZVPPall on C and H, and the energies' basis on other atoms.", "energies": "Single points on those structures, each with a search for lower electronic states, in x2c-TZVPPall (quadruple zeta from K on) with added diffuse functions, and with no counterpoise correction. Open shells are unrestricted, and so is a singlet where that lowers it. Each species has the spin that is lowest in ωB97M-V, which is the main method. ωB97M(2) is a double hybrid.", "CCSD(T)": "On restricted Hartree–Fock orbitals, in x2c-TZVPPall, plus MP2's change on going to x2c-QZVPPall with added diffuse functions. Hf to Hg instead have cc-pwCVTZ-PP and cc-pwCVQZ-PP, with core potentials. The valence is correlated, with any shells just under it, and the rest is frozen. It isn't extrapolated to a complete basis.", "thermal_terms": "An ideal gas at 1 bar, of rigid rotors with PBE0-D3(BJ)'s unscaled harmonic vibrations. The entropy of modes under about 100 cm⁻¹ is damped by Grimme's formula. Only one conformer counts, so entropies and free energies of floppy molecules are rough. All the methods share these terms, and the spin–orbit shift.", "charges_and_bond_orders": "Intrinsic charges and spin populations come from the DFT code's own form of intrinsic atomic orbitals, and bond orders are Wiberg–Mayer indices in similar orbitals.", "spin_orbit_coupling": "Only degenerate radicals' first-order lowering is counted, from their PBE0 orbitals, or for a free atom from the DFT code's built-in PBE atom."}, "check_against_measurements": "On 25 measured binding enthalpies of neutral ligands (mostly CO on transition metals, and amines and ethers on group 13), ωB97M-V is off by a mean of 13 kJ/mol (12%), and misses the marks that were set beforehand. Its changes between like molecules are 52% off, and 23 of the 27 clear ones have the right sign. The other methods' mean errors are PBE0-D3(BJ) 14% (a miss), r²SCAN-D4 17% (a miss), ωB97M(2) 27% (a miss), CCSD(T) 9.9% on 18. CCSD(T)'s leaves out 2 cases with a free Cu atom or opposed spins, withheld by a rule made after this check showed that such values can be far off.", "check_of_the_search": "Of 139 random reactions that were searched again, with 2.5 times the effort and other random starts, 0 of 263 species and 2 of 32 saddles came out over 4 kJ/mol lower. The largest fall in a barrier was 41 kJ/mol (13%). The reaction enthalpies moved by a mean of 0.1 kJ/mol (0.04%). That leaves out 1 whose repeat hadn't ended.", "products_less_reactants": {"enthalpy_at_298_K_kJ_per_mol": {"ωB97M-V": 44.5, "PBE0-D3(BJ)": 47.3, "r²SCAN-D4": 45.6, "ωB97M(2)": 41.5, "CCSD(T)": 39.1}, "agreement": "The 5 values agree on its sign. They span 8 kJ/mol, or 18% of ωB97M-V's.", "its_parts_kJ_per_mol": {"ωB97M-V electronic energy": 50.7, "spin–orbit shift": 0.0, "PBE0-D3(BJ) zero-point energy": -7.0, "heating to 298 K": 0.8}, "PBE0-D3(BJ)_entropy_at_298_K_J_per_mol_K": 145, "ωB97M-V_Gibbs_energy_at_1_bar_kJ_per_mol": {"298 K": 1, "500 K": -28, "700 K": -57}, "D3(BJ)_dispersion's_part_of_PBE0's_value_kJ_per_mol": 13.7}, "the_broken_bond_in_PBE0-D3(BJ)": {"ligand": "C2H4", "binds": "by 1 of its 2 possible donor atoms", "distances_Å": {"Al–C": [2.542, 2.594]}, "sum_of_those_bonds'_orders": 0.28, "relaxed_force_constant_N_per_m": 23, "ligand's_intrinsic_charge_e": 0.15, "ligand's_Bader_charge_e": 0.02, "electronic_energy_to_part_the_unrelaxed_fragments_kJ_per_mol": 71, "their_relaxation_afterwards_kJ_per_mol": {"the rest": -17, "the ligand": -1}}, "ceilings_on_the_rate": {"method": "A rough ceiling, as no path was searched: the equilibrium constant, times the rate at which the two products would rejoin if every collision of hard spheres 5 Å across did so, and at most kT/h. A barrier to rejoining, a change of spin or the need to line up makes the real rate lower, perhaps by powers of ten. It's the forward rate alone, in the high-pressure limit, so a small molecule at a reactor's pressure can be far slower, and a surface far faster. The rates aren't checked against measurements, and an error of 10 kJ/mol changes one 8-fold at 300 °C. The methods share their entropies, whose error can be tenfold too, and isn't in the spread.", "200 °C": {"log10_of_the_rate_per_s": {"ωB97M-V": 12.6, "PBE0-D3(BJ)": 12.3, "r²SCAN-D4": 12.5, "ωB97M(2)": 13.0, "CCSD(T)": 13.0}, "spread_across_methods_in_powers_of_ten": 0.7, "at the cap that kT/h sets": ["CCSD(T)"], "in_ωB97M-V": {"set_by": "the products' parting", "ΔH_kJ_per_mol": 42, "log10_of_the_prefactor_of_exp(−ΔH/RT)_per_s": 17.3}}, "300 °C": "In every method it's at the cap that kT/h sets, 10^13.1 per s, so the energies don't limit it.", "400 °C": "In every method it's at the cap that kT/h sets, 10^13.1 per s, so the energies don't limit it."}, "species": [{"species": "AlMeCl2(C2H4)", "name": "dichloro(ethylene)(methyl)aluminium", "formula": "C3H7AlCl2", "spin": "singlet", "starts_relaxed": {"by the learned potential": 48, "by DFT, until clearly higher": 2}, "in_PBE0-D3(BJ)": {"bonds_to_the_centre": [{"ligand": "Me", "count": 1, "distances_Å": {"Al–C": 1.938}, "bond_order": 0.81, "relaxed_force_constant_N_per_m": 239, "ligand's_intrinsic_charge_e": -0.37}, {"ligand": "Cl", "count": 2, "distances_Å": {"Al–Cl": 2.119}, "bond_order": 0.87, "relaxed_force_constant_N_per_m": 224, "ligand's_intrinsic_charge_e": -0.4}, {"ligand": "C2H4", "count": 1, "binds": "by 1 of its 2 possible donor atoms", "distances_Å": {"Al–C": [2.542, 2.594]}, "sum_of_those_bonds'_orders": 0.28, "relaxed_force_constant_N_per_m": 23, "ligand's_intrinsic_charge_e": 0.15}], "angles_degrees": {"C–Al–C2H4": [90], "C–Al–Cl": [118, 119], "C2H4–Al–Cl": [96, 112], "Cl–Al–Cl": [115]}, "centre's_charge_e": {"intrinsic": 1.03, "Bader": 2.36}, "dipole_moment_D": 3.94, "highest_filled_level_eV": -8.22, "orbital_gap_eV": 6.56, "zero_point_energy_kJ_per_mol": 242.9, "entropy_at_298_K_J_per_mol_K": 417, "strongest_harmonic_infrared_bands_[cm⁻¹,km/mol]": [[534, 102], [664, 72], [685, 63], [704, 88], [1044, 104]], "atoms_Å": "Al 0.000 0.000 0.000; C -0.204 -0.827 -1.740; H 0.787 -1.046 -2.149; H -0.709 -0.167 -2.449; H -0.752 -1.770 -1.690; Cl 0.710 1.994 0.090; Cl 0.522 -1.201 1.667; C -2.170 0.913 1.089; C -2.515 -0.140 0.343; H -1.782 0.789 2.094; H -2.277 1.926 0.724; H -2.431 -1.153 0.724; H -2.928 -0.019 -0.652"}}, {"species": "AlMeCl2", "name": "dichloro(methyl)aluminium", "formula": "CH3AlCl2", "spin": "singlet", "starts_relaxed": {"by the learned potential": 24, "by DFT, until clearly higher": 3}, "in_PBE0-D3(BJ)": {"bonds_to_the_centre": [{"ligand": "Me", "count": 1, "distances_Å": {"Al–C": 1.927}, "bond_order": 0.84, "relaxed_force_constant_N_per_m": 249, "ligand's_intrinsic_charge_e": -0.35}, {"ligand": "Cl", "count": 2, "distances_Å": {"Al–Cl": 2.09}, "bond_order": 0.95, "relaxed_force_constant_N_per_m": 259, "ligand's_intrinsic_charge_e": -0.37}], "angles_degrees": {"C–Al–Cl": [121, 122], "Cl–Al–Cl": [116]}, "centre's_charge_e": {"intrinsic": 1.09, "Bader": 2.35}, "dipole_moment_D": 2.06, "highest_filled_level_eV": -8.89, "orbital_gap_eV": 7.95, "zero_point_energy_kJ_per_mol": 101.7, "entropy_at_298_K_J_per_mol_K": 343, "strongest_harmonic_infrared_bands_[cm⁻¹,km/mol]": [[421, 20], [569, 106], [664, 36], [701, 89], [720, 125]], "atoms_Å": "Al 0.000 0.000 0.000; C -1.059 0.596 1.495; H -0.999 -0.094 2.337; H -2.108 0.681 1.201; H -0.736 1.586 1.824; Cl 0.456 1.287 -1.582; Cl 0.739 -1.949 -0.143"}}, {"species": "C2H4", "name": "ethylene", "formula": "C2H4", "smiles": "C=C", "spin": "singlet"}], "run_times": ["search over shapes, conformers and spins, with the learned potential OrbMol-v2, 3 runs (6 to 13 atoms): 14 to 75 s each on 4 vCPUs (AMD EPYC).", "PBE0-D3(BJ) relaxations and vibrations, in the DFT code, 3 runs (6 to 13 atoms): 10 to 157 s each on 4 vCPUs (AMD EPYC).", "single points in four functionals, with PBE0's charges and bond orders, in the DFT code, 3 runs (6 to 13 atoms): 17 to 89 s each on 4 vCPUs (AMD EPYC).", "CCSD(T) in a triple-zeta basis, and MP2 in a quadruple-zeta one, in the DFT code (13 atoms): 45 s on 16 vCPUs (AMD EPYC).", "CCSD(T) in a triple-zeta basis, and MP2 in a quadruple-zeta one, in the DFT code (7 atoms): 20 s on 8 vCPUs (AMD EPYC).", "CCSD(T) in a triple-zeta basis, and MP2 in a quadruple-zeta one, in the DFT code (6 atoms): 5 s on 4 vCPUs (AMD EPYC).", "PBE0-D3(BJ) single points of the two unrelaxed fragments, in the DFT code (7 atoms): 7 s on 4 vCPUs (AMD EPYC)."]}